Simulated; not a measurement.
{"step": "CH3NC(CH3)N* → CH3CNCH3* + N*", "face": "NiSi(010)", "about": "Part of a network of reactions for the thermal atomic layer deposition of NiSi on itself. The slab was cut from the crystal at rev-vdW-DF2's lattice (a = 5.156, b = 3.364, c = 5.600 Å), and is 6.7 Å thick, with its lowest 40% of atoms held and Ni and Si outermost. In rev-vdW-DF2 its surface energy is 16% above that of the lowest face that was tried, (111), at chemical potentials midway between those of the film's equilibria with its two neighbouring solids. In rev-vdW-DF2's tests of this slab with Cl, CO and an adatom, a finer k-mesh than the energies' moved an energy of adsorption by up to 0.01 eV (0.9%), a wider cell (where the site was the same) by 0.05 eV (3.9%), and more held layers by 0.03 eV (2.3%), where the percentages are of those energies' mean size. Large adsorbates in the wide cell also shift the top atoms sideways, by up to 0.5 Å, which those tests don't cover. ", "method": "Plane-wave PAW DFT in our DFT code. rev-vdW-DF2 made the structures and vibrations, from starts that learned potentials proposed, and r²SCAN+rVV10, optB88-vdW and RPBE are single points on those structures. optB88-vdW is close kin to rev-vdW-DF2, so their agreement shows little, and RPBE has no dispersion, so it binds large fragments too weakly. A star marks what is adsorbed. Each fragment is alone in its cell on a clean face, where a film that grows is crowded and rough. Energies are electronic, with no zero-point energy unless they say so. The slab is Ni40Si40, with its lowest 32 atoms held, in a cell of 1.16 nm² by 25 Å, with a dipole correction. Its k-mesh is 2×2 shifted for structures and 3×3 shifted for energies, which are extrapolated from a Gaussian smearing of 0.2 eV. Each energy had a search for lower electronic states. rev-vdW-DF2's also tested for a magnet, and the other methods have spin only where it found one. Wavenumbers are with the slab held still, so by the reduced mass the stretch of a bond to one of its atoms is too low, by up to about half where that atom is much the lighter. Reactants and products are each at their lowest found, and apart, from runs that aren't among those timed here. Atoms count as bonded within 1.22 times the sum of their covalent radii plus 0.1 Å, and hollows of different stacking aren't told apart.", "search": "The learned potential PET-MAD began 18 scans and 40 guesses with the bonds half made, and refined the lowest, which it also tried at 24 other places. Another learned potential climbed from 32 copies of the lowest tops. DFT tried 2 of the lowest paths, and a lower one may exist. Moves between sites and conformers are taken to be faster than the step. One calculator jumped between all these structures, which is the likely cause of any warning on its trajectory's energy.", "known_errors": ["Against 15 barriers of small molecules on Ru, Rh, Ir and NiAl, derived from measurements (three are those of functionals that match molecular beams, one of them RPBE), the mean absolute error was 0.41 eV (46% of the mean size) in rev-vdW-DF2, 0.50 (55%) in r²SCAN+rVV10, 0.35 (39%) in optB88-vdW and 0.16 (18%) in RPBE. On average rev-vdW-DF2 put the 7 from the gas 0.56 eV (77%) too low, the 5 splittings on the surface 0.29 eV (31%) too low and the 3 recombinations 0.28 eV (22%) too high. In rev-vdW-DF2, 29 differences between them of over 0.2 eV (0.87 on average) were 58% off, and 86% had the right sign. So rev-vdW-DF2 missed our pass mark (0.2 eV and 25%, with differences under 50% off and 85% right in sign). RPBE met it. Trends between faces are barely tested. No measured case had a halogen, a precursor or a large ligand, or was on Mo or a silicide.", "A random 162 steps were searched again on PET-MAD alone, about three times as hard and from another seed. In rev-vdW-DF2 its top was over 0.1 eV lower (about 14% of a typical barrier) in 24, and that much higher in 11. Only 10 of the lower ones were converged saddles that lead to the products, and those were at most 0.5 eV lower.", "As a test of the program alone, VASP made r²SCAN+rVV10 single points on the same structures for 1099 steps of smaller fragments without spin. Its barriers differed from our DFT code's by a mean 0.004 eV (0.6% of their mean size), and by at most 0.03."], "outcome": "The top is a saddle that was converged on DFT's forces, with a negative curvature along its mode. DFT relaxations from its two sides gave the structures before and after it. Those could stop at 0.05 eV/Å, so either may be a shelf and no true minimum.", "top_above_the_reactants_eV": {"rev-vdW-DF2": 0.99, "r²SCAN+rVV10": 1.01, "optB88-vdW": 0.99, "RPBE": 1.15, "range": "0.16 eV, 15% of their mean size (0.02 eV without RPBE)"}, "reaction_energy_eV": {"rev-vdW-DF2": -0.44, "r²SCAN+rVV10": -0.55, "optB88-vdW": -0.48, "RPBE": -0.34, "range": "0.21 eV, 46% of their mean size (0.11 eV without RPBE)", "signs": "agree"}, "rates": {"about": "By transition-state theory, at kT/h over the highest in free energy of the top and the two sides, with no tunnelling, diffusion or count of equivalent paths. Where two fragments meet, a constant is per site, and is to be multiplied by both coverages. The adsorbate's atoms vibrate harmonically on a rigid slab, with imaginary modes and those under 50 cm⁻¹ raised to that, which understates the entropy of what is loosely bound.", "°C": [200, 300, 400], "forward": {"rev-vdW-DF2_zero_point_change_to_the_top_eV": -0.06, "rev-vdW-DF2_prefactor_over_the_top_at_300_°C_per_s": "1.9e+12", "log10_rate_constant_per_s": {"rev-vdW-DF2": [2.4, 4.2, 5.4], "r²SCAN+rVV10": [2.2, 4.0, 5.2], "optB88-vdW": [2.4, 4.1, 5.4], "RPBE": [0.7, 2.7, 4.2], "range": [1.7, 1.5, 1.2], "range_without_RPBE": [0.2, 0.2, 0.2]}}, "backward": {"rev-vdW-DF2_zero_point_change_to_the_top_eV": -0.01, "rev-vdW-DF2_prefactor_over_the_top_at_300_°C_per_s": "1.7e+12", "log10_rate_constant_per_s": {"rev-vdW-DF2": [-2.9, -0.2, 1.6], "r²SCAN+rVV10": [-4.3, -1.4, 0.6], "optB88-vdW": [-3.3, -0.6, 1.3], "RPBE": [-3.5, -0.8, 1.2], "range": [1.4, 1.2, 1.0], "range_without_RPBE": [1.4, 1.2, 1.0]}}}, "in_rev-vdW-DF2": {"apart": {"CH3NC(CH3)N*": "N to 1 Ni; N to 2 Si", "CH3CNCH3*": "C to 1 Si; N to 1 Si", "N*": "N to 2 Ni and 2 Si"}, "along_the_path": {"before": {"eV_against_the_top_on_the_structures_mesh": -0.37, "parting_C6–N11_Å": 1.47, "bonded": "N to 1 Si; C to 1 Si; N to 1 Ni and 1 Si"}, "top": {"eV_against_the_top_on_the_structures_mesh": 0.0, "parting_C6–N11_Å": 1.89, "bonded": "N to 1 Si; C to 1 Si; N to 2 Ni and 2 Si"}, "after": {"eV_against_the_top_on_the_structures_mesh": -0.97, "parting_C6–N11_Å": 2.87, "bonded": "N to 1 Si; C to 1 Si; N to 2 Ni and 2 Si"}}, "at_the_top": {"bonds_to_the_slab_Å": {"N5–Si(s)": [1.82], "C6–Si(s)": [1.88], "N11–Si(s)": [1.74, 2.32], "N11–Ni(s)": [1.91, 2.26]}, "own_bonds_Å": {"C1–N5": 1.47, "N5–C6": 1.37, "C6–C7": 1.5}, "bader_charge_e": -2.42, "bader_charges_e": {"C1": 0.31, "N5": -1.41, "C6": -0.03, "C7": 0.04, "N11": -1.45}, "work_function_eV": {"clean": 5.01, "with_it": 4.31}, "d_band_centre_of_the_bonded_atoms_when_clean_eV": -2.02, "largest_move_of_a_slab_atom_Å": 0.29, "wavenumbers_cm-1": "239i 95 140 179 190 245 259 304 326 367 432 477 613 698 900 989 1030 1081 1106 1185 1271 1351 1398 1419 1428 1435 1449 2923 2934 2990 2995 3012 3027", "structure_Å": "C1 0.00 0.00 2.80; H2 -0.56 0.93 2.64; H3 -0.73 -0.81 2.95; H4 0.62 0.11 3.70; N5 0.84 -0.26 1.61; C6 1.60 -1.39 1.58; C7 1.99 -2.06 2.87; H8 2.60 -2.95 2.67; H9 2.58 -1.36 3.48; H10 1.11 -2.37 3.45; N11 0.74 -2.79 0.65; Si(s) 0.41 0.65 0.10; Si(s) 2.64 -1.61 0.02; Ni(s) 1.19 -2.68 -1.56; Si(s) 0.58 -4.46 0.17; Ni(s) -1.02 -2.59 -0.07"}}, "run_times": ["a search for a fragment's poses with the learned potential PET-MAD (91 atoms): 1,383 s on 16 vCPUs (Intel Xeon).", "a search for a step's saddles with the learned potential PET-MAD (91 atoms): 878 s on 16 vCPUs (Intel Xeon).", "rev-vdW-DF2 search for a saddle and its ends in our DFT code, with the learned potential PET-MAD choosing the steps (91 atoms): 1,050 s on 16 vCPUs (AMD EPYC).", "rev-vdW-DF2 relaxation of a slab in our DFT code (80 atoms): 40 s on 16 vCPUs (Intel Xeon).", "rev-vdW-DF2 single point on a slab in our DFT code, with a search for lower electronic states, 3 runs (80 to 91 atoms): 38 to 545 s each on 16 vCPUs (AMD EPYC, Intel Xeon).", "r²SCAN+rVV10 single point on a slab in our DFT code, with a search for lower electronic states, 2 runs (80 to 91 atoms): 157 to 477 s each on 16 vCPUs (AMD EPYC, Intel Xeon).", "optB88-vdW single point on a slab in our DFT code, with a search for lower electronic states, 2 runs (80 to 91 atoms): 35 to 54 s each on 16 vCPUs (AMD EPYC).", "RPBE single point on a slab in our DFT code, with a search for lower electronic states, 2 runs (80 to 91 atoms): 28 to 37 s each on 16 vCPUs (AMD EPYC).", "searches for saddles and their ends with a learned potential, and not DFT (91 atoms): 25 s on one shared H100.", "rev-vdW-DF2 force constants of an adsorbate by finite differences in our DFT code, 2 runs (91 atoms): 412 to 630 s each on 16 vCPUs (AMD EPYC)."]}